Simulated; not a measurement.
{"property": "XPS core-level shifts at a defect", "host": "rock-salt MgO", "formula": "MgO", "space_group": "Fm-3m", "defect": "a vacancy of Mg", "symbol": "v_Mg(-2)", "charge": -2, "series": ["Core-level shifts of the host's atoms around native defects in rock-salt MgO"], "method": "Every value is calculated by DFT, and not measured, in the plane-wave PAW program VASP 6.6.1. The cell has 160 sites, on a lattice from r²SCAN in our DFT code, with one mean-value k-point, a cutoff of 410 eV and the PAW files Mg_GW and O. The start is the lowest state of this charge in an earlier search of many sites, shapes and spins, in r²SCAN and HSE06. Its relaxation is in the meta-GGA r²SCAN, as a closed shell. That state's bonds, charges and core levels are used to choose at most three atoms, within 5.5 Å of the defect. On that structure, r²SCAN, the screened hybrid HSE06 and the GGA PBEsol give each one's binding energy as the difference of two total energies (ΔSCF), without and with a whole core hole. Its electron leaves the cell, the valence electrons relax, and the atoms and the other core electrons are held. The hole has no spin, and there is no spin–orbit coupling. Such an energy holds a constant of the PAW file, so only its shift is given, from a reference in the same supercell. Our own code aligns each cell with the perfect one by its far atoms' core levels, and takes out the potential of a charged defect's images, as Kumagai and Oba's point charges (Phys. Rev. B 89, 195205) in the crystal's calculated static permittivity. Bader charges are from critic2, with the smooth valence density summed in the whole density's basins, so they can differ from all-electron ones. The warm-ups start from neutral atoms' density, which in a charged cell draws a harmless warning from VASP's mixer (BRMIX).", "definitions": "A positive shift is to a higher binding energy. It's that between two peaks of one sample, with one Fermi level, in the limit of few defects. A defect that moves the Fermi level also moves all the peaks together, which isn't counted. A charged defect's own potential is counted, with no screening by free carriers or by a nearby defect of the other sign. The initial-state part is from the Kohn–Sham core level in the ground state, and the screening part is the rest, which is negative where the electrons screen the hole better than at the reference. The final state is the one that an SCF with a closed shell reached, and there are no satellites, widths or intensities. Few atoms lie beside a dilute defect, so a shift doesn't show that its peak could be seen. A small v is a vacancy.", "lab_check": "This method missed its lab check, whose mark was a mean miss of 25%. On 36 shifts of a host's atom with one or two known bonds changed, r²SCAN's mean miss was 0.63 eV, or 56% of the measured shifts' mean size (59% in HSE06 and 52% in PBEsol). Of the 34 that were measured at 0.3 eV or more, it gave 33 the right sign and 1 almost no shift, but it gave the smaller shift of Si–H in silicon the wrong sign. All are lines of O, C, Si, Ge or As, so no metal's line was checked, and none was measured at a lone defect in a bulk crystal. They are of the same bond at a surface, at an interface or in a film, where its strain, screening and charge differ. Our shift was too large in 13 of the 14 where our defect was charged (mostly O–H), and too small in 15 of the 22 where it was neutral. On 6 shifts between two forms of a guest, mostly in heavily doped or implanted samples, r²SCAN's mean miss was 2.55 eV (89%), with every sign right. Most of that miss is from two shifts in SiO₂ between forms of opposite charge, which it made about 2.5 times too large.", "known_error": "In our tests in r²SCAN, a cell about twice as large moved 35 shifts at 16 charged defects by a mean 0.02 eV (1.5% of their mean size) and at most 0.08, and 12 shifts at 6 neutral ones by a mean 0.04 eV (6%) and at most 0.15, at a deep defect in silicon. A cutoff of 600 eV with harder PAW files for the light elements moved 20 shifts by a mean 0.01 eV (0.7%). Like atoms' core levels in the perfect cells differ by up to 0.04 eV, and mostly by under 0.01, so a shift of under 0.1 eV means little. Searching 61 defects again, with three times the random moves, found a lower state at 7 of their 183 stable charges (4%).", "notes": ["In our test on one pair of gas molecules, the frozen core of this PAW file for Mg made the Mg 2p shift 13% larger than all-electron ΔSCF's in PySCF."], "lines": [{"line": "O 1s", "atom": "O5", "which": "the O whose bonds the defect changes most, or one of several such, which is on or near a site of its own, 2.2 Å from the nearest part of the defect", "neighbours_in_r²SCAN": "5 Mg at 1.98 to 2.05 Å", "Bader_charge_in_r²SCAN_e": -1.64, "against": "the line of O in the perfect crystal", "shift_eV": {"r²SCAN": -1.48, "HSE06": -1.46, "PBEsol": -1.43}, "agreement_between_methods": "The three methods agree on the sign. They span 0.05 eV, or 3% of their mean size.", "parts_in_r²SCAN_eV": {"initial_state": -1.57, "screening": 0.09}, "alignment_and_images_included_in_r²SCAN_eV": -0.77, "reference_sites_in_r²SCAN": [{"neighbours": "6 Mg at 2.10 Å", "Bader_charge_e": -1.67}]}, {"line": "Mg 2p", "atom": "Mg18", "which": "of the Mg at and around the defect, the one with the largest initial-state shift, which is on or near a site of its own, 4.2 Å from the nearest part of the defect", "neighbours_in_r²SCAN": "6 O at 1.98 to 2.12 Å", "Bader_charge_in_r²SCAN_e": 1.66, "against": "the line of Mg in the perfect crystal", "shift_eV": {"r²SCAN": -0.96, "HSE06": -0.96, "PBEsol": -0.93}, "agreement_between_methods": "The three methods agree on the sign. They span 0.03 eV, or 3% of their mean size.", "parts_in_r²SCAN_eV": {"initial_state": -0.93, "screening": -0.03}, "alignment_and_images_included_in_r²SCAN_eV": -0.72, "reference_sites_in_r²SCAN": [{"neighbours": "6 O at 2.10 Å", "Bader_charge_e": 1.67}]}], "structure_in_r²SCAN": {"shape": "A 6-fold site of Mg is empty.", "largest_force_eV_per_Å": 0.02, "triplet_above_the_closed_shell_at_this_structure_and_k_point_eV": 6.06, "nearest_and_most_shifted_atoms": {"columns": "atom, x, y and z (Å from the defect's middle), Bader charge (e), and initial-state shift (eV; Mg 2p and O 1s) from its own site in the perfect crystal, or for one of the defect's own atoms from its reference", "rows": ["O1 0.000 0.000 2.244 -1.64 -1.56", "O2 0.001 0.000 -2.244 -1.64 -1.56", "O3 -2.244 0.000 -0.001 -1.64 -1.56", "O4 2.245 0.001 0.001 -1.64 -1.56", "O5 0.001 2.245 -0.001 -1.64 -1.57", "O6 0.001 -2.245 0.000 -1.64 -1.56", "Mg7 -2.034 0.001 2.033 +1.67 -0.83", "Mg8 -2.032 0.001 -2.035 +1.67 -0.83", "Mg9 0.003 2.034 -2.034 +1.67 -0.84", "Mg10 2.034 0.002 2.035 +1.67 -0.83", "Mg11 -0.001 -2.035 2.034 +1.67 -0.83", "Mg12 2.036 0.000 -2.034 +1.67 -0.83", "Mg13 2.035 -2.035 0.001 +1.67 -0.83", "Mg14 -2.035 2.036 -0.001 +1.67 -0.83", "Mg15 -2.036 -2.035 -0.001 +1.67 -0.83", "Mg16 0.001 -2.036 -2.035 +1.67 -0.83", "Mg17 -4.220 0.000 -0.002 +1.66 -0.93", "Mg18 4.220 0.000 0.001 +1.66 -0.93"]}, "primitive_cell_Å": ["2.1019 -2.1019 0.0000", "-2.1019 0.0000 -2.1019", "2.1019 2.1019 0.0000"], "supercell_matrix": [[1, 4, 5], [-1, -2, 3], [3, -2, -1]], "nearest_image_Å": 12.6}, "run_times": ["r²SCAN relaxation in VASP, with core levels and a triplet's single point (159 atoms): 512 s on 16 vCPUs (AMD EPYC).", "r²SCAN relaxation of the perfect cell in VASP, with core levels and Bader charges (160 atoms): 262 s on 16 vCPUs (AMD EPYC).", "r²SCAN single point in VASP, and its Bader charges in critic2, 2 runs (159 to 160 atoms): 184 to 300 s each on 16 vCPUs (AMD EPYC, Intel Xeon).", "r²SCAN single points without a core hole and with each, in VASP, from a semilocal warm-up, 3 runs (159 to 160 atoms): 244 to 1,255 s each on 16 vCPUs (AMD EPYC).", "HSE06 single point without a core hole, in VASP, from a semilocal warm-up, 2 runs (159 to 160 atoms): 401 to 462 s each on 16 vCPUs (AMD EPYC).", "HSE06 single point with a core hole, in VASP, from a semilocal warm-up, 4 runs (159 to 160 atoms): 546 to 730 s each on 16 vCPUs (AMD EPYC).", "PBEsol single points without a core hole and with each, in VASP, from a semilocal warm-up, 3 runs (159 to 160 atoms): 115 to 236 s each on 16 vCPUs (AMD EPYC).", "PBEsol single point without a core hole, in VASP, from a semilocal warm-up (160 atoms): 59 s on 16 vCPUs (AMD EPYC)."]}